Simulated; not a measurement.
{"formula": "CaPd2In7", "space_group": "I4/mmm", "property": "orbital make-up of the electronic states", "method": {"name": "r²SCAN, with Löwdin's projections of the states", "program": "our DFT code", "known_error": "In our tests on 61 crystals, our DFT code and VASP agreed within 0.05 eV on a centre and 1 point on a share nine times in ten, but another choice of orbitals often changes a share by 10 to 60% of itself, and typically moves a centre by 0.1 eV, or by 0.3 for an early metal's d and 0.7 for a metal's p."}, "notes": ["Our DFT code projects the states on free atoms' orbitals, made orthogonal by Löwdin's method, and our own script averages over energy, so counts and shares are approximate.", "A shell's centre is the mean energy of the middle 80% of its filled states, over all its element's atoms, and its marks are the means around their 10% and 90% points. Its count includes its share of the bonds, so a formally empty shell has one too.", "Energies are from the Fermi level, and states are counted down to −12 eV, or −17 for In 5s and In 5p. A shell may have gaps between its marks, so its centre is a mean and needn't be a level. Weight in a distant band can pull a mark far out, and the centre too.", "Densities of states are of both spins, and are converged to about 5%, except beside narrow peaks and in dips. Those at the Fermi level are averaged over about 0.1 eV, so beside a steep edge they take in its tail.", "The rest of the states lies in shells that aren't named, such as most elements' outer s, or in no orbital, as between the atoms. Most metals' empty p shells aren't projected on, so their neighbours' counts and shares take in part of that weight.", "The empty d shell of Ca is projected on for the shares, and not for the counts.", "The d shell of Ca is wide enough to take in part of the neighbours' states, so its weight at the Fermi level can be too high.", "These states are calculated without spin–orbit coupling, which would split In 5p."], "structure": {"cell": {"a": 4.623, "c": 21.679}, "sites": [["Ca", "2a", 0, 0, 0], ["Pd", "4e", 0, 0, 0.1743], ["In", "2b", 0, 0, 0.5], ["In", "4d", 0, 0.5, 0.25], ["In", "8g", 0, 0.5, 0.1063]], "relaxed_in": "r²SCAN", "starting_structure": "a calculated one, made by putting other elements into a structure from the Materials Project or the Crystallography Open Database and relaxing it with the learned potential PET-OMat"}, "values": {"filled_shells": {"Pd 4d": {"electrons_per_atom": 9.3, "centre_eV": -3.45, "lower_mark_eV": -4.7, "upper_mark_eV": -2.2}, "In 5s": {"electrons_per_atom": 1.2, "centre_eV": -5.48, "lower_mark_eV": -8.3, "upper_mark_eV": -1.5}, "In 5p": {"electrons_per_atom": 2.0, "centre_eV": -3.04, "lower_mark_eV": -7.1, "upper_mark_eV": -0.5}}, "states_at_the_fermi_level_per_eV_per_atom": 0.31, "mean_states_per_eV_per_atom_in_ranges_from_the_fermi_level": {"−1.5 to 0 eV": 0.43, "−0.3 to 0 eV": 0.34, "0 to 0.3 eV": 0.33, "0 to 1.5 eV": 0.34}, "shares_at_the_fermi_level_percent": {"In 5p": 63, "In 5s": 13, "Ca 3d": 11, "Pd 4d": 8, "the rest": 4}, "states_at_the_fermi_level_per_eV_per_atom_of_its_element": {"Ca 3d": 0.34, "Pd 4d": 0.13, "In 5s": 0.058, "In 5p": 0.28}}, "ground_state": {"method": "r²SCAN", "program": "our DFT code", "energy_above_hull_meV_per_atom": 15, "magnetic_order": "none"}, "notes_on_the_results": {"notes": ["Within 1.5 eV of the Fermi level the density of states, per eV and atom and averaged over about 0.1 eV, is highest (0.50) at −1.45 eV. Within 1.5 eV of the Fermi level it is lowest (0.31) at the Fermi level."]}, "run_times": {"this_property": ["Our DFT code, r²SCAN single point with density of states, 2 runs (10 atoms, 8×8×8 k-mesh, 15×15×15 k-mesh for the density of states): 33 s each on 16 vCPUs (AMD EPYC).", "Of these, the runs added for the analysis of the shells (methods run: r²SCAN) used 8.8 vCPU-minutes.", "Of these, the runs added for the analysis of the Fermi level (methods run: r²SCAN) used 8.8 vCPU-minutes.", "A calculation may also rest on runs that weren't added for it."]}}